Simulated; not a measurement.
{"film": "amorphous In–Ga–Zn oxide (In:Ga:Zn = 1:1:2)", "defect": "a proton", "series": "Protons in whole cells of amorphous In–Ga–Zn oxides, from film to film", "method": "Plane-wave PAW DFT in our DFT code, at the one k-point (¼, ¼, ¼) and at the film's own fixed lattice. r²SCAN found the structures, with the middle of a smooth cutoff at 330 eV in the searches and then at 540 eV. HSE06, DD-PBE0 and HISS are single points at those structures, at 510 eV. DD-PBE0 has 1/ε∞ = 0.28 of exact exchange, by the film's calculated ε∞, and HISS is a double range-separated hybrid. An even number of electrons was relaxed without spin, and then tested for a lower magnetic state in r²SCAN, but not in the hybrids. \"HSE06, relaxed\" has each structure converged again in HSE06. The search alone was at the k-point (½, ½, ½). A site is named by the metals about its O in the perfect film. The proton was relaxed from three starts on every O, and from more on the lower ones, with no anneal of the film. The hydride was relaxed in holes throughout the cell, and again about the lowest. A minimum or a hop wasn't kept if its atoms that move over 0.5 Å are 20 or more, and form a chain across the cell, and so join their own images. A glass can relax for good when it's disturbed. So at low or limiting minima the defect was undone and the film relaxed, and any gain of over 0.05 eV was added back there, and at each minimum that is nearer to that film than to the first. That test can miss a gain, so a low site may still owe some of its depth to one. It can also find a gain that a form hadn't taken, which puts that form too high. At −1, H was also searched throughout the cell as a hydroxyl beside two electrons that metals trap, mostly by drawing two metals together as the O between them made way. That search was at (¼, ¼, ¼), and passed over any form whose undoing left the glass itself lower. Each such form has its own correction for images. It had no hops, so how fast it arises is unknown. Hops between those minima were then tried in rounds, the likeliest to carry the flow first, by nudged elastic bands or from guessed saddles, and each saddle was converged and relaxed down both sides. It gets the lesser of their gains, and lies no lower than either. A converged elastic band also joins its own ends, at its top, and a low one that failed to was run longer, with twice the images. A band can step over a narrow saddle or a gain, or pass through a minimum or a hop that spans the cell, and so may join its ends too low. The search paired only minima whose O lie within 3.5 Å in the perfect film, and tried at most two hops between two O. But the film can shift two O together, so a last stage also allowed pairs whose O lie further apart, and any hop that was guessed to be low. It tried those that were likely to lower the way across, in up to six rounds. The long-range barrier is the top of the lowest way that was found from a site to its own periodic image, over the cell's lowest site, without the zero-point energy. The diffusivity D is that of one defect in equilibrium on the whole periodic network, as the mean of three axes. The search aims at the lowest way in any direction, so D is often that of one channel, which repeats from cell to cell. Rates are from harmonic transition-state theory with quantum modes and no thermal expansion, times Skodje and Truhlar's tunnelling factor for a parabolic barrier. A prefactor is one saddle's rate divided by exp(−barrier/kT), so it includes the zero-point energy, which the barrier leaves out. Every method's rate has r²SCAN's prefactor, in which any other mode within 15 cm⁻¹ of zero counts as 15. The modes are the whole cell's, at the search's settings. A site's share of the time includes its vibrations' free energy, and a rate from the lowest site counts only for that site's share. Only the sites and saddles that matter most were converged at 540 eV, and have their own hybrids and modes. The rest keep the search's energies, moved as those moved on average, though a hybrid can reorder them by a few tenths of an eV. A linear fit of ours, of the hybrids' energies to interatomic distances, then picked any further minima of charge +1 that a hybrid might put under the lowest, and up to three of those were converged too. One was passed over if it lay in another relaxed film, or if its own or a neighbour's undoing showed a gain in r²SCAN, or by that fit one of over half its depth in a hybrid. No value is the fit's. It also picked saddles to converge, where their assumed heights made a hybrid's way across seem too low or too high. A step's free energy is never taken as lower than that of either end. Where unconverged minima more than halved D in that way, the weightiest were converged too. A missed hop would make D too low, and a missed deeper site too high. A real film also has rarer and deeper sites than one cell, and other defects that trap, so fewer defects should move more slowly there. A formation energy has the Fermi level at the same method's conduction edge, with the atoms at rest, counts O from ½O₂ and H from ½H₂, and has Kumagai and Oba's correction for a charge's images, as the mean over the cell's converged structures at that charge. The level is the Fermi level at which the lowest forms that were found at the two charges tie, wherever they lie in the cell. It's counted from that edge, so one in the gap is negative. D at the edge is for the Fermi level at the conduction edge, if the proton freely becomes the cell's lowest hydride or, where that was searched, its lowest hydroxyl beside two trapped electrons, which are assumed not to move. It counts H's own three modes in each. A hydride can in fact hop, which may raise it by several decades where the (+1/−1) level is in the gap, while a lower form at −1 would lower it. In, Ga and Zn count as bonded to O within 2.65, 2.35 and 2.5 Å, and to H within 2.45, 2.2 and 2.25. A bond to O is broken or made if it passes that by 0.15 Å on both sides.", "film's_making": "The film is modelled by 8 cubic, periodic and stoichiometric cells of 162 atoms, with no surface and no hydrogen of their own. A learned potential cooled each from a melt, at 30 K/ps from 1,900 to 700 K, at no pressure. Most compositions were cooled more slowly, but those like this one then tend to crystallise. r²SCAN relaxed the cells to zero pressure, though a cube keeps a shear stress of about 1 GPa, and aged them: it put a vacancy (neutral, and +2) or a proton at each O, or a hydride beside each metal atom, relaxed, undid that and relaxed again, and kept any form that was over 0.04 eV lower with no O–O or metal–metal bond. A wider search can still find lower ones. A sputtered or ALD film isn't made so, and its structure may differ.", "known_errors": "In six cells of different compositions, r²SCAN's search went on with more starts at every O and about 70% more hops, but within its limits on which minima it pairs. That moved the barrier by at most 0.04 eV (3%), and D at 300 °C by at most 0.4 of a decade. An anneal by a learned potential, of 32 ps at up to 900 K, then led to a deeper site in two, by 0.12 and 0.18 eV (9 and 15% of the barrier, and about a decade in D), or in all six, by up to 0.5, if changes that span the cell count. In 14 cells the lowest site and the two weightiest saddles were converged again in a cell eight times as large, in r²SCAN at the lower cutoff and with no new search. The heights of 27 saddles moved by 0.12 eV (root mean square; 9% of the mean barrier), and by up to 0.3, while 1 didn't converge. None of those cells was of lowered density. Some of a site's depth in a hybrid may be a gain of the film's that r²SCAN lacks. The remaining tests were of single hops in such films. At the full cutoff and with opposite finite differences, 12 hops' r²SCAN prefactors moved by 0.08 of a decade (root mean square; 20%), but the harmonic approximation itself wasn't tested. At the same structures, 31 r²SCAN barriers differed in VASP by 0.05 eV (root mean square; 6%). Against the RPA at the same structures, 36 barriers of defects with H were on average 12% lower in r²SCAN, and 7 to 8% in HSE06 and DD-PBE0, while HISS's scattered by 12%. For 24 of bare vacancies, the root mean square difference was 5% in HSE06 and DD-PBE0, 10% in r²SCAN and 14% in HISS.", "lab_check": "For H⁺ in crystalline In₂O₃, HSE06's diffusivity at 450 °C was 6 times the measured one, within our bar of 30 times, but its activation energy was 44% (0.21 eV) too high, which misses our bar of 25%. In amorphous InGaZnO₄, HSE06's diffusivity (a geometric mean of eight cells) was off from four measured ones by a factor of 12 (from the logarithms' root mean square), within the bar of 30, being about 12 times too low at 100 °C and 19 times too high at 400. Its activation energy was 54% (0.44 eV) over the slope through those four, which misses the bar of 25%, and the other methods' were 46 to 68% over. The search was widened after the first comparison, in which HSE06 had a factor of 14 and 61%. The four are from one study, by way of a later paper's figure, of films rich in H whose ratio we took to be 1:1:1, and don't lie on one line: deuterium's slope up to 200 °C is 0.89 eV, and H's from 300 °C is 1.29. In crystalline ZnO, where we set no bar as measured slopes disagree, HSE06's diffusivity at 300 °C was about 85 times two measured ones, which traps may lower. Models of films' anneals and transistors' drift that were built on like calculations have missed their tests against measurements.", "cell": {"name": "cell 5", "atoms": "In18 Ga18 Zn36 O90", "side_Å": 12.83, "film's_density_g/cm³": 5.67, "defects_per_cm³": "5e+20"}, "search": "408 relaxations and 457 tried hops (7 of them in the last stage) gave 358 minima and 344 saddles that were kept. Of those, 6 sites and 12 tops were converged at 540 eV and kept, which in r²SCAN at 300 °C have 98% of the defect's time and 74% of the resistance. The main ones are given.", "lowest_sites": [{"site": "O 118 (InGaZn)", "hydrogen": [{"nearest_O_Å": 0.991, "next_O_Å": 1.8, "between_those_O_Å": 2.75, "nearest_O's_metals": "Ga at 1.85 Å (4 O), In at 2.16 Å (5 O)", "Bader_charge_e": 0.64}], "film's_change": {"furthest_move": "O by 1.22 Å", "move_over_0.5_Å": "2 O", "bonds_broken": "1 Zn–O"}, "over_the_lowest_eV": {"r²SCAN": 0.0, "HSE06": 0.0, "DD-PBE0": 0.0, "HISS": 0.0, "HSE06, relaxed": 0.0}, "share_of_the_defect's_time_in_r²SCAN": {"100 °C": "60%", "400 °C": "48%"}}, {"site": "O 91 (InGa2)", "hydrogen": [{"nearest_O_Å": 0.991, "next_O_Å": 1.74, "between_those_O_Å": 2.67, "nearest_O's_metals": "Ga at 1.86 Å (4 O), In at 2.08 Å (5 O)", "Bader_charge_e": 0.64}], "film's_change": {"furthest_move": "Ga by 1.10 Å", "move_over_0.5_Å": "1 Ga and 2 O", "bonds_broken": "1 Ga–O and 1 Zn–O", "bonds_made": "1 Ga–O"}, "over_the_lowest_eV": {"r²SCAN": 0.02, "HSE06": 0.04, "DD-PBE0": 0.04, "HISS": 0.07, "HSE06, relaxed": 0.03}, "share_of_the_defect's_time_in_r²SCAN": {"100 °C": "38%", "400 °C": "36%"}}], "lowest_way_across_in_r²SCAN": {"steps": 22, "sites": "O 104 (InGaZn), O 140 (In3Zn), O 91 (InGa2), O 161 (InGaZn), O 74 (GaZn2), O 146 (In2GaZn), O 145 (InGaZn), O 104 (InGaZn)"}, "limiting_steps": [{"step": "the proton moves to another O", "top": "a saddle", "sites": ["GaZn2", "GaZn3"], "H_moves_Å": 2.96, "film's_change": {"furthest_move": "Zn by 1.10 Å", "move_over_0.5_Å": "1 Zn", "bonds_broken": "1 Zn–O", "bonds_made": "1 Zn–O"}, "hydrogen": [{"nearest_O_Å": 1.217, "next_O_Å": 1.28, "between_those_O_Å": 2.42, "nearest_O's_metals": "Ga at 1.95 Å (5 O), Zn at 1.99 Å (4 O), Zn at 2.11 Å (4 O)", "Bader_charge_e": 0.61}], "atoms_within_3.5_Å_of_the_moving_H_xyz": "H 0.00 0.00 0.00; O 0.27 0.02 -1.19; O -0.03 0.54 1.16; Zn 0.66 1.84 -0.47; Ga -1.31 1.88 1.51; Ga 1.48 -1.32 -1.90; Zn 0.94 -0.24 2.67; O -0.98 2.74 -0.13; O -0.83 -2.75 0.50; Zn -1.22 -0.34 -2.63; O -0.35 -2.25 -2.26; O 2.28 -2.32 -0.50; Zn 0.96 -3.33 0.43", "imaginary_wavenumber_cm⁻¹": 1152, "over_the_lowest_site_eV": {"r²SCAN": 1.52, "HSE06": 1.61, "DD-PBE0": 1.66, "HISS": 1.9, "HSE06, relaxed": 1.61}, "prefactor_from_r²SCAN's_lowest_site_THz": {"100 °C": 8800.0, "200 °C": 2400.0, "300 °C": 1200.0, "400 °C": 750.0}, "share_of_the_network's_resistance_in_r²SCAN": {"100 °C": "29%", "400 °C": "25%"}}, {"step": "the proton turns on its O", "top": "a saddle", "sites": ["In2GaZn"], "H_moves_Å": 2.67, "film's_change": {"furthest_move": "O by 1.20 Å", "move_over_0.5_Å": "2 O and 2 Zn", "bonds_broken": "1 In–O and 2 Zn–O", "bonds_made": "1 In–O and 3 Zn–O"}, "hydrogen": [{"nearest_O_Å": 0.971, "next_O_Å": 1.99, "between_those_O_Å": 2.72, "nearest_O's_metals": "Ga at 1.93 Å (4 O), In at 2.17 Å (5 O)", "Bader_charge_e": 0.56}], "atoms_within_3.5_Å_of_the_moving_H_xyz": "H 0.00 0.00 0.00; O -0.15 0.96 -0.09; O 0.25 -1.12 1.62; Ga 0.17 0.97 -1.99; Zn -1.34 -1.68 0.67; In 0.25 1.06 2.05; O -2.60 -0.15 0.27; O 1.05 -0.48 -2.42; O -1.45 -2.49 -1.05; O 2.89 1.00 -0.22; O -1.70 0.91 -2.42; Zn 1.70 -2.42 1.01; In 0.26 -2.35 -2.39; In -2.75 1.89 -0.67; O 1.03 2.60 -1.97; Zn 2.01 2.76 -0.27; O 1.59 -2.96 -0.83; O 1.27 2.82 1.59", "imaginary_wavenumber_cm⁻¹": 159, "over_the_lowest_site_eV": {"r²SCAN": 1.25, "HSE06": 1.28, "DD-PBE0": 1.28, "HISS": 1.31, "HSE06, relaxed": 1.28}, "prefactor_from_r²SCAN's_lowest_site_THz": {"100 °C": 6.7, "200 °C": 7.9, "300 °C": 8.7, "400 °C": 9.3}, "share_of_the_network's_resistance_in_r²SCAN": {"100 °C": "23%", "400 °C": "5%"}}, {"step": "the proton moves to another O", "top": "a saddle", "sites": ["InGaZn", "InGaZn"], "H_moves_Å": 2.07, "film's_change": {"furthest_move": "Zn by 0.99 Å", "move_over_0.5_Å": "1 Zn", "bonds_broken": "1 Zn–O", "bonds_made": "1 Zn–O"}, "hydrogen": [{"nearest_O_Å": 1.166, "next_O_Å": 1.26, "between_those_O_Å": 2.43, "nearest_O's_metals": "Ga at 1.83 Å (4 O), In at 2.04 Å (6 O)", "Bader_charge_e": 0.62}], "atoms_within_3.5_Å_of_the_moving_H_xyz": "H 0.00 0.00 0.00; O -0.72 -0.48 0.78; O 0.82 0.56 -0.79; Zn 0.85 1.92 0.61; In -0.35 -2.29 -0.09; Ga -2.11 0.67 1.08; O -1.07 2.19 0.90; O -1.51 -1.15 -1.99; Ga 2.20 0.12 -1.87; O 1.75 -2.37 0.55", "imaginary_wavenumber_cm⁻¹": 519, "over_the_lowest_site_eV": {"r²SCAN": 1.27, "HSE06": 1.23, "DD-PBE0": 1.19, "HISS": 1.14, "HSE06, relaxed": 1.23}, "prefactor_from_r²SCAN's_lowest_site_THz": {"100 °C": 17.0, "200 °C": 12.0, "300 °C": 8.8, "400 °C": 7.3}, "share_of_the_network's_resistance_in_r²SCAN": {"100 °C": "21%", "400 °C": "16%"}, "sets_the_barrier_in": ["r²SCAN"]}, {"step": "the film rearranges about the defect", "top": "a saddle", "sites": ["Zn4"], "H_moves_Å": 1.35, "film's_change": {"furthest_move": "Zn by 2.37 Å", "move_over_0.5_Å": "2 Zn and 2 O", "bonds_broken": "2 Zn–O", "bonds_made": "4 Zn–O"}, "hydrogen": [{"nearest_O_Å": 0.984, "next_O_Å": 1.96, "between_those_O_Å": 2.67, "nearest_O's_metals": "Zn at 1.96 Å (5 O), Zn at 2.01 Å (4 O), Zn at 2.02 Å (4 O)", "Bader_charge_e": 0.61}], "atoms_within_3.5_Å_of_the_moving_H_xyz": "H 0.00 0.00 0.00; O -0.09 -0.53 -0.82; O 1.43 1.28 0.40; Zn 0.74 0.94 -1.81; O -2.00 0.76 0.80; Zn 0.91 -2.11 -0.05; Zn -2.07 -0.27 -1.06; O -0.67 2.63 -0.93; Ga 0.55 2.89 0.42; O 0.93 -2.16 1.91; O -2.57 -1.98 -0.23; O 2.61 -1.91 -0.76; Zn -1.35 1.33 2.74; In 2.09 1.17 2.37; Zn -0.22 -1.25 3.15; Zn -2.98 -0.80 1.46", "imaginary_wavenumber_cm⁻¹": 59, "over_the_lowest_site_eV": {"r²SCAN": 1.26, "HSE06": 1.29, "DD-PBE0": 1.3, "HISS": 1.37, "HSE06, relaxed": 1.29}, "prefactor_from_r²SCAN's_lowest_site_THz": {"100 °C": 15.0, "200 °C": 17.0, "300 °C": 18.0, "400 °C": 19.0}, "share_of_the_network's_resistance_in_r²SCAN": {"100 °C": "0%", "400 °C": "1%"}, "sets_the_barrier_in": ["HSE06", "DD-PBE0", "HISS", "HSE06, relaxed"]}], "long-range_barrier_eV": {"r²SCAN": 1.27, "HSE06": 1.28, "DD-PBE0": 1.3, "HISS": 1.37, "HSE06, relaxed": 1.29}, "its_range_across_methods": {"eV": 0.1, "percent_of_their_mean": 8}, "that_barrier_plus_the_lowest_site's_formation_energy_eV": {"r²SCAN": 0.06, "HSE06": 0.27, "DD-PBE0": 0.72, "HISS": 0.74, "HSE06, relaxed": 0.3}, "level_(+1/−1)_between_the_lowest_forms,_with_H⁻_alone_at_−1,_from_the_conduction_edge_eV": {"r²SCAN": 1.1, "HSE06": 0.9, "DD-PBE0": 0.48, "HISS": 0.53, "HSE06, relaxed": 0.88}, "that_level_with_the_lower_of_H⁻_and_a_hydroxyl_beside_two_trapped_electrons_eV": {"r²SCAN": 0.9, "HSE06": 0.75, "DD-PBE0": 0.36, "HISS": 0.52, "HSE06, relaxed": 0.72}, "methods_agree_on_that_one's_sign": true, "note_on_it": "In r²SCAN it rests on a shallow trap, whose electrons the band may take in a larger cell.", "diffusivity": {"100 °C": {"log10_of_D_in_cm²/s": {"r²SCAN": -18.7, "HSE06": -18.9, "DD-PBE0": -19.0, "HISS": -19.7, "HSE06, relaxed": -19.0}, "range_in_decades": 1.1, "log10_of_D_at_the_edge": "the same", "proton's_over_deuteron's_in_r²SCAN": 2.2}, "200 °C": {"log10_of_D_in_cm²/s": {"r²SCAN": -15.0, "HSE06": -15.2, "DD-PBE0": -15.3, "HISS": -15.8, "HSE06, relaxed": -15.2}, "range_in_decades": 0.8, "log10_of_D_at_the_edge": "the same", "proton's_over_deuteron's_in_r²SCAN": 2.0}, "300 °C": {"log10_of_D_in_cm²/s": {"r²SCAN": -12.7, "HSE06": -12.8, "DD-PBE0": -12.9, "HISS": -13.3, "HSE06, relaxed": -12.8}, "range_in_decades": 0.6, "log10_of_D_at_the_edge": "the same", "proton's_over_deuteron's_in_r²SCAN": 1.8}, "400 °C": {"log10_of_D_in_cm²/s": {"r²SCAN": -11.0, "HSE06": -11.1, "DD-PBE0": -11.1, "HISS": -11.5, "HSE06, relaxed": -11.1}, "range_in_decades": 0.5, "log10_of_D_at_the_edge": "the same", "proton's_over_deuteron's_in_r²SCAN": 1.7}}, "Arrhenius_fit_of_D": {"activation_energy_eV": {"r²SCAN": 1.28, "HSE06": 1.3, "DD-PBE0": 1.31, "HISS": 1.37, "HSE06, relaxed": 1.31}, "log10_of_D0_in_cm²/s": {"r²SCAN": -1.4, "HSE06": -1.4, "DD-PBE0": -1.3, "HISS": -1.2, "HSE06, relaxed": -1.3}}, "notes": ["The defect was undone at 76 minima of charge +1, and the film gained under 0.05 eV at each.", "At 2 of the sites and tops that matter the run at the full cutoff failed or moved away, so the search's energy stands in."], "run_times": ["rough r²SCAN relaxations of a search, in our DFT code, 82 runs (162 atoms): 44 to 228 s each on 4 vCPUs (AMD EPYC, Intel Xeon).", "rough r²SCAN searches for saddles, from guesses or nudged elastic bands, with their descents, in our DFT code, 150 runs (163 atoms): 820 to 4,786 s each on 4 vCPUs (AMD EPYC, Intel Xeon).", "rough r²SCAN nudged elastic bands with twice the images, and their saddles and descents, in our DFT code (163 atoms): 1,258 s on 8 vCPUs (AMD EPYC).", "rough r²SCAN searches for saddles, from guesses or nudged elastic bands, with their descents, in our DFT code, 7 runs (163 atoms): 240 to 590 s each on 8 vCPUs (AMD EPYC, Intel Xeon).", "r²SCAN relaxation and single point, in our DFT code, 7 runs (163 atoms): 13 to 24 s each on one H200.", "single points in HSE06, DD-PBE0, HISS, with the search for lower states, in our DFT code, 16 runs (163 atoms): 37 to 64 s each on one H200.", "HSE06 relaxation and single point, in our DFT code, 7 runs (163 atoms): 26 to 35 s each on one H200.", "the whole cell's rough r²SCAN force constants, by finite differences, in our DFT code, 15 runs (163 atoms): 117 to 207 s each on one H200.", "r²SCAN saddle search and single point, in our DFT code, 9 runs (163 atoms): 13 to 22 s each on one H200.", "HSE06 saddle search and single point, in our DFT code, 9 runs (163 atoms): 25 to 38 s each on one H200.", "the molecule H₂ in each method, in our DFT code (2 atoms): 43 s on one H200.", "r²SCAN saddle search and single point, in our DFT code, 3 runs (163 atoms): 295 to 458 s each on 8 vCPUs (Intel Xeon).", "single points in HSE06, DD-PBE0, HISS, with the search for lower states, in our DFT code, 3 runs (163 atoms): 51 to 61 s each on one H100.", "HSE06 saddle search and single point, in our DFT code, 3 runs (163 atoms): 26 to 30 s each on one H100.", "the whole cell's rough r²SCAN force constants, by finite differences, in our DFT code, 3 runs (163 atoms): 141 to 148 s each on one H100."]}